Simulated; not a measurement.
{"material": "amorphous Sn₄₁Zn₃₉Ga₂₀ oxide", "nominal_atomic_percent": {"Ga": 7.97, "O": 60.16, "Sn": 16.33, "Zn": 15.54}, "how_its_cells_were_made": "The learned potential PET-MAD-S 1.6 cooled 6 melts of about 100 atoms (starting temperature 3300 to 3800 K) at 72 to 83 K/ps, with its pressure corrected to DFT's, to 45% of their starting temperature, and then to 300 K in a few ps. VASP, in r²SCAN+rVV10 without spin, then relaxed each glass's atoms and volume at 0 K. Springs kept the hot anions from pairing. So fast a quench leaves more disorder than a real glass has, and the composition may really crystallise or unmix.", "cells": 5, "density": {"method": "The volume that VASP's r²SCAN+rVV10 gave after the learned potential's quench.", "known_error": "It was 4% from the measured density (root mean square) in 45 oxide glasses and dense films.", "g_per_cm3": 6.05}, "thermal_conductivity": {"method": "Calculated by the harmonic theory of Allen and Feldman, in r²SCAN+rVV10 without spin, by our plane-wave PAW DFT code. That relaxed each cell's atoms again at its volume, to 0.003 eV/Å, and found its force constants by perturbation theory, at 500 eV and Γ. They were interpolated to 4×4×4 wavevectors, with the long-ranged forces of the Born charges. A mode's diffusivity sums its couplings to the others by the heat flux, and we gave that sum's delta function a Gaussian's standard deviation of 1 to 1.1 meV, which is four spacings of the lower half of the modes. The modes have Bose–Einstein statistics, and the structure is frozen at every temperature. Anharmonicity, the long free paths of sound waves, any electrons' heat and a film's interfaces are left out.", "known_error": "It usually reads low, and it failed its check on films. For about 55 bulk oxide glasses at room temperature, it gave a median 0.8 of the measured value, and 0.65 to 1.1 for eight in ten. About a quarter of those were measured as diffusivities, which we multiplied by our own heat capacities. For 19 oxide and nitride films the median was 0.8 too, but that range was 0.5 to 1.6, and it predicted the changes between one laboratory's films no better than assuming none. In–Zn and In–Ga–Zn oxides read 0.45 to 0.75, and no oxide of Hf or Zr could be checked. Other temperatures are nearly unchecked, and the cold values can be much lower still, as Si₃N₄'s was at 100 K.", "numerical_tests": "In tests on three to fourteen oxide cells each, other k-points, a higher cutoff or HSE06 moved the value at 300 K by under 2%. Twice the atoms moved Al₂O₃'s by 2%, and SiO₂'s by −1 ± 8%. VASP's force constants, with our own sum, agreed within 3% in two cells.", "at_300_k_w_per_m_k": 0.81, "its_standard_error_over_the_cells": 0.009, "by_cell_at_300_k_w_per_m_k": {"1": 0.799, "2": 0.781, "3": 0.82, "4": 0.814, "5": 0.835}, "thermal_diffusivity_at_300_k_mm2_per_s": 0.313, "by_temperature_w_per_m_k": {"100 K": 0.451, "150 K": 0.595, "200 K": 0.693, "250 K": 0.762, "300 K": 0.81, "400 K": 0.868, "500 K": 0.901, "600 K": 0.92}}, "minimum_thermal_conductivity": {"method": "Cahill and Pohl's formula, for comparison, with the speeds of sound from Voigt's averages of VASP's r²SCAN+rVV10 elastic constants. For those a learned potential proposed how the ions follow a strain.", "known_error": "For about 75 oxides and nitrides, the value at 300 K was a median 1.0 times the measured one, and 0.7 to 1.6 for eight in ten. Such cells' Young's moduli average about a fifth under the measured ones, so the speeds are probably a tenth low.", "longitudinal_and_transverse_speeds_km_per_s": [5.27, 2.69], "at_300_k_w_per_m_k": 0.98, "at_high_temperature_w_per_m_k": 1.1}, "thermodynamics": {"method": "Our harmonic sums over the same r²SCAN+rVV10 modes of our DFT code, at constant volume.", "known_error": "They weren't checked against measurements. They leave out anharmonicity, expansion, the glass transition and the configurational entropy.", "heat_capacity_j_per_g_k": {"100 K": 0.187, "150 K": 0.274, "200 K": 0.341, "250 K": 0.391, "300 K": 0.428, "400 K": 0.474, "500 K": 0.501, "600 K": 0.517}, "vibrational_entropy_at_300_k_j_per_k_and_mole_of_atoms": 20.9, "zero_point_energy_mev_per_atom": 65.7}, "vibrations": {"method": "Our sums over the same harmonic r²SCAN+rVV10 modes and Allen–Feldman diffusivities of our DFT code, with the cells pooled. A participation ratio is 1 where all atoms share a mode's energy equally.", "known_error": "They weren't checked against measurements. In four cells of various glasses, VASP's wavenumbers agreed within about 5 cm⁻¹ (root mean square). So small a cell describes the lowest band poorly, and overstates a localised mode's participation ratio.", "columns": ["per cent of the modes", "their mean diffusivity in mm²/s", "per cent of the conductivity at 300 K", "their mean participation ratio at Γ", "per cent of the infrared intensity at Γ, by the Born charges of every cell"], "by_wavenumber_per_cm": {"0 to 50": [1.7, 0.815, 5.8, 0.17, 0.3], "50 to 100": [8.3, 0.479, 16.3, 0.28, 1.2], "100 to 150": [11.3, 0.405, 18.5, 0.32, 1.9], "150 to 200": [10.0, 0.381, 15.0, 0.39, 3.9], "200 to 250": [8.9, 0.323, 10.8, 0.4, 5.3], "250 to 300": [8.0, 0.255, 7.4, 0.39, 6.5], "300 to 350": [6.5, 0.198, 4.4, 0.35, 9.3], "350 to 400": [5.7, 0.19, 3.5, 0.26, 10.3], "400 to 450": [5.3, 0.208, 3.3, 0.23, 12.1], "450 to 500": [5.9, 0.223, 3.6, 0.23, 13.3], "500 to 550": [6.1, 0.25, 3.9, 0.25, 10.9], "550 to 600": [5.5, 0.226, 2.8, 0.23, 8.4], "600 to 650": [5.3, 0.203, 2.2, 0.21, 6.4], "650 to 700": [5.0, 0.166, 1.5, 0.17, 4.3], "700 to 750": [3.8, 0.12, 0.8, 0.13, 3.6], "750 to 800": [2.4, 0.058, 0.2, 0.06, 1.8], "800 to 850": [0.4, 0.016, 0.0, 0.02, 0.4]}}, "dielectric_response": {"method": "Perturbation theory in r²SCAN+rVV10 by our DFT code, on a shifted 2×2×2 mesh, with the ions' part from the harmonic modes at Γ. One soft mode can dominate that part in a cell, so these are medians over every cell.", "known_error": "These weren't themselves checked against measurements. In 356 oxide cells both constants were a median 2% above those of a method in VASP, whose static constant erred by about 25% against measured oxides. That one was 1.6 to 1.8 times too high for five of nine films with much La or Zr, and only 0.4 to 0.6 of the four highest measured constants, those of Nb₂O₅, SrTa₂O₆, LaLuO₃ and a bismuth borate.", "electronic_dielectric_constant": 4.11, "static_dielectric_constant": 14.9, "mean_born_charges_e": {"Ga": 3.01, "O": -2.05, "Sn": 4.0, "Zn": 2.18}}, "notes_on_the_results": {"remarks": ["One melt gave no relaxation. The relaxation stalled."]}, "run_times": ["r²SCAN+rVV10 relaxation, perturbation theory with a field and Allen–Feldman sums in our DFT code, 5 runs (98 to 103 atoms): 541 to 724 s each on 16 vCPUs (AMD EPYC)."]}